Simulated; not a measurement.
{"formula": "Ti2Au3", "space_group": "P4/nmm", "property": "electric field gradients and quadrupole couplings", "method": {"name": "r²SCAN", "program": "dft", "known_error": "These runs use the DFT code's usual PAW data, as the ground state did."}, "notes": ["The gradients are for atoms at rest. Vzz is the tensor's principal value of largest size. A coupling is the size of eQVzz/h, for the isotope's tabulated quadrupole moment Q (Stone, IAEA, INDC(NDS)-0833, 2021). A site's number counts its element's sites in the structure's order.", "Spin–orbit coupling is left out, which can move the gradients at and beside Au. In our tests it moved some heavy elements' by next to nothing, and Bi's in Bi₂Se₃ by over half.", "The gradients are those of the magnetic state, whose order, uneven filling of the orbitals or slight distortion can give a site a gradient or an asymmetry that the structure's symmetry forbids. Where it makes a site's atoms differ, the largest is given. An NQR line leaves out the hyperfine field of that order, which would split it.", "The remaining notes are on the crystal's structure and ground state.", "r²SCAN can give a metal moments that are too large, or that the real one lacks, and can choose the wrong order."], "caution": "Some of these results are doubtful; see the notes after them.", "values": {"sites": {"Ti1": {"Vzz_1e21_V_per_m2": 1.0, "asymmetry": 0.0, "isotope": "49Ti", "quadrupole_coupling_size_MHz": 5.96, "highest_NQR_line_MHz": 1.28}, "Ti2": {"Vzz_1e21_V_per_m2": 1.9, "asymmetry": 0.0, "isotope": "49Ti", "quadrupole_coupling_size_MHz": 11.4, "highest_NQR_line_MHz": 2.44}, "Au1": {"Vzz_1e21_V_per_m2": -7.83, "asymmetry": 0.0, "Vzz_axis": "along c (along its bonds to Au and Ti)", "isotope": "197Au", "quadrupole_coupling_size_MHz": 104, "highest_NQR_line_MHz": 51.8}, "Au2": {"Vzz_1e21_V_per_m2": -9.72, "asymmetry": 0.0, "Vzz_axis": "along c (along its bonds to Au and Ti)", "isotope": "197Au", "quadrupole_coupling_size_MHz": 129, "highest_NQR_line_MHz": 64.3}, "Au3": {"Vzz_1e21_V_per_m2": -20.8, "asymmetry": 0.0, "Vzz_axis": "along c (towards a neighbouring Ti)", "isotope": "197Au", "quadrupole_coupling_size_MHz": 275, "highest_NQR_line_MHz": 138}}}, "structure": {"origin_choice": 2, "cell": {"a": 3.39, "c": 14.664}, "sites": [["Ti", "2c", 0.25, 0.25, 0.056], ["Ti", "2c", 0.25, 0.25, 0.6486], ["Au", "2c", 0.25, 0.25, 0.2549], ["Au", "2c", 0.25, 0.25, 0.4487], ["Au", "2c", 0.25, 0.25, 0.8525]], "relaxed_in": "r²SCAN", "starting_structure": "a guess, made by putting other elements into another crystal's structure, and relaxing or resizing it with learned potentials"}, "ground_state": {"method": "r²SCAN", "program": "dft", "energy_above_hull_meV_per_atom": 8, "magnetic_order": "antiferromagnetic"}, "notes_on_the_results": {"notes": ["By Löwdin's projections in the DFT code, Au1's d orbitals hold 9.62 electrons, and dxy + dx²−y² − (dxz + dyz)/2 − dz² is +0.04, with z along the axis of Vzz; Au2's d orbitals hold 9.61 electrons, and dxy + dx²−y² − (dxz + dyz)/2 − dz² is +0.04, with z along the axis of Vzz; Au3's d orbitals hold 9.59 electrons, and dxy + dx²−y² − (dxz + dyz)/2 − dz² is +0.04, with z along the axis of Vzz. These counts move charge from anions to cations, so they compare only between sites with like neighbours, and to about 0.03 electron. A positive imbalance makes Vzz more positive, but uneven p orbitals, which aren't counted, often outweigh it.", "The gradient at Au1, Au2 and Au3 is less sure than the known error says. Those of linear gold(I) were 11 to 38% too small, and those of square-planar gold(III) up to 1.9 mm/s off, most of all where the measured one is near zero.", "At Ti1 and Ti2, a coarser mesh of k-points may change the gradient by up to a quarter, or by 0.04 × 10²¹ V/m² where it is small.", "The remaining notes are on the crystal's structure and ground state.", "Learned potentials relaxed some other structures of this formula and put them higher, and DFT didn't calculate them, so one may still be lower."]}, "run_times": {"this_property": ["r²SCAN single point with electric field gradients (20 atoms, 676 k-points, spin-polarised): 2.8 min on 16 vCPUs (Intel Xeon).", "r²SCAN single point with electric field gradients on a coarser k-mesh as a check (20 atoms, 256 k-points, spin-polarised): 3.6 min on 4 vCPUs (Intel Xeon).", "r²SCAN single point (20 atoms, 256 k-points, spin-polarised): 55 s on 16 vCPUs (AMD EPYC).", "Together these used 74 vCPU-minutes."]}}